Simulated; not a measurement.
{"formula": "CsAgSnBr4", "space_group": "P2_1/m", "property": "Bader charges", "method": {"name": "r²SCAN+rVV10, with Bader's analysis of the density", "program": "our DFT code", "known_error": "In our tests on over 100 crystals, our DFT code's and VASP's mean charges of an element differed by 0.01 e in the median, and by about 0.3 e at most, in perchlorates, where our DFT code's match a calculation with all the electrons."}, "notes": ["Sites are numbered by element in the order of the structure's list, and are given only where an element's atoms differ by 0.05 e or more.", "A Bader charge is not an oxidation state: in a salt it's usually smaller, and in an alloy it also counts how the atoms share the space.", "Our own script averages the atoms' charges, and gives any maximum of the density on a bond between two like atoms of a non-metal or metalloid to those atoms.", "The values leave out spin–orbit coupling.", "The remaining notes are on the crystal's structure and ground state.", "r²SCAN+rVV10 puts Cu's and Ag's filled d levels too high, so such a compound's gap is typically 1 to 2 eV too narrow, and can close."], "values": {"mean_charges_e": {"Cs": 0.86, "Ag": 0.45, "Sn": 1.14, "Br": -0.61}, "charges_of_unlike_sites_e": {"Br1": -0.59, "Br2": -0.66, "Br3": -0.6}, "mean_basin_volumes_Å3": {"Cs": 39.0, "Ag": 23.3, "Sn": 26.2, "Br": 37.0}}, "structure": {"cell": {"a": 6.209, "b": 7.537, "c": 10.22, "beta": 98.43}, "sites": [["Cs", "2e", 0.2285, 0.25, 0.4237], ["Ag", "2e", 0.0216, 0.25, 0.8131], ["Sn", "2e", 0.6633, 0.25, 0.0404], ["Br", "2e", 0.122, 0.25, 0.0713], ["Br", "2e", 0.7688, 0.25, 0.5945], ["Br", "4f", 0.3428, 0.5064, 0.769]], "relaxed_in": "r²SCAN+rVV10", "starting_structure": "a calculated one from the Alexandria database"}, "ground_state": {"method": "r²SCAN+rVV10", "program": "our DFT code", "energy_above_hull_meV_per_atom": 59, "magnetic_order": "none"}, "run_times": {"this_property": ["Our DFT code, r²SCAN+rVV10 single point with Bader charges (14 atoms, 90 k-points): 23 s on 16 vCPUs (Intel Xeon)."]}}